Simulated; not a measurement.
{"formula": "Mn5(AsO4)3Cl", "space_group": "P6_3/m", "property": "orbital make-up of the electronic states", "method": {"name": "r²SCAN+U (U = 1.7 eV on Mn), with Löwdin's projections of the states", "program": "our DFT code", "known_error": "In our tests on eleven compounds of Cr to Ni, VASP's U, which acts on other orbitals than our DFT code's, gave the d states 1 to 9 points more of the valence edge, in one made the lowest empty state another band's, and moved the d states' centre up by up to 0.4 eV and the anion's p down by up to 0.6 in the five where those were compared, while another choice of orbitals often changes a share by 10 to 60% of itself."}, "notes": ["Our DFT code projects the states on free atoms' orbitals, made orthogonal by Löwdin's method, and our own script averages over energy, so counts and shares are approximate.", "A shell's centre is the mean energy of the middle 80% of its filled states, over all its element's atoms, and its marks are the means around their 10% and 90% points. Its count includes its share of the bonds, so a formally empty shell has one too.", "What a shell has below the lowest energy that is counted, as in the 2s bands of N, O and F, is left out, so its count can be short.", "Energies are from the valence-band top, and states are counted down to −12 eV, or −17 for As 4s. A shell may have gaps between its marks, so its centre is a mean and needn't be a level. Weight in a distant band can pull a mark far out, and the centre too.", "The U lowers the filled states of the shell that it acts on and raises the empty ones, so these figures depend on its size.", "The shares of the highest filled and the lowest empty state are means over any states that are degenerate with them. Those within 0.3 eV can differ, since a flatter band nearby can outweigh that state.", "The remaining notes are on the crystal's structure and ground state.", "In our tests on oxides of divalent Mn or Ni, the gap in r²SCAN with a U was mostly too narrow, by up to 1.8 eV.", "r²SCAN+U can choose the wrong magnetic order, or give one to a crystal that really has none."], "caution": "Some of these results are doubtful; see the notes after them.", "values": {"filled_shells": {"Mn 3d": {"electrons_per_atom": 5.2, "centre_eV": -2.37, "lower_mark_eV": -4.6, "upper_mark_eV": -0.7}, "As 4s": {"electrons_per_atom": 0.5, "centre_eV": -9.58, "lower_mark_eV": -9.9, "upper_mark_eV": -8.1}, "As 4p": {"electrons_per_atom": 1.2, "centre_eV": -5.96, "lower_mark_eV": -6.8, "upper_mark_eV": -3.3}, "O 2p": {"electrons_per_atom": 5.1, "centre_eV": -3.76, "lower_mark_eV": -6.9, "upper_mark_eV": -1.4}, "Cl 3p": {"electrons_per_atom": 5.6, "centre_eV": -2.58, "lower_mark_eV": -4.4, "upper_mark_eV": -0.4}}, "shares_within_0.3_eV_of_the_valence_band_top_percent": {"Mn 3d": 42, "Cl 3p": 29, "O 2p": 26, "the rest": 2}, "shares_within_0.3_eV_of_the_conduction_band_bottom_percent": {"As 4s": 17, "O 2p": 15, "Mn 3d": 1, "As 4p": 1, "the rest": 65}, "shares_of_the_highest_filled_state_percent": {"Cl 3p": 83, "Mn 3d": 10, "O 2p": 6, "the rest": 1}, "shares_of_the_lowest_empty_state_percent": {"As 4s": 17, "O 2p": 12, "Mn 3d": 1, "As 4p": 1, "the rest": 70}}, "structure": {"cell": {"a": 9.906, "c": 6.234}, "sites": [["Mn", "4f", "1/3", "2/3", 0.0046], ["Mn", "6h", 0.2765, 0.0426, 0.25], ["As", "6h", 0.4074, 0.3843, 0.25], ["O", "6h", 0.1628, 0.6363, 0.25], ["O", "6h", 0.5389, 0.1453, 0.25], ["O", "12i", 0.0786, 0.3398, 0.538], ["Cl", "2a", 0, 0, 0.25]], "relaxed_in": "r²SCAN+U (U = 1.7 eV on Mn)", "starting_structure": "a measured one from the Crystallography Open Database"}, "ground_state": {"method": "r²SCAN+U", "program": "our DFT code", "energy_above_hull_meV_per_atom": 3, "magnetic_order": "antiferromagnetic"}, "notes_on_the_results": {"notes": ["The rest of the states lies in shells that aren't named, such as most elements' outer s, or in no orbital, as between the atoms. At the conduction-band bottom it is so large that the named shells are a poor description. Most metals' empty p shells aren't projected on, so their neighbours' counts and shares take in part of that weight."]}, "run_times": {"this_property": ["Our DFT code, r²SCAN+U single point with density of states (42 atoms, 36 k-points, 441-point k-mesh for the density of states, spin-polarised): 7.4 min on 16 vCPUs (AMD EPYC)."]}}